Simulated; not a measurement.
{"formula": "Tl5NpO6", "space_group": "C2/m", "property": "refractive index and optical absorption", "method": {"name": "r²SCAN by independent particles, moved to HSE06's gap, without excitons, local fields, phonons or spin–orbit coupling", "program": "dft", "known_error": "In our tests on 54 crystals with direct gaps over 1.2 eV, it missed the refractive index measured below the gap by 3% on average, while Abbe numbers were about a quarter too high, and absorption near the edge was often only half the measured."}, "notes": ["The onsets share the error of HSE06's gap. In our three tests on gaps that end in an empty f level, HSE06 without spin–orbit coupling lay 0 to 1.1 eV above the measured optical gap.", "The remaining notes are on the crystal's structure and ground state.", "Where empty 5f levels set the gap, that in r²SCAN can be far narrower than a hybrid functional's, and we haven't tested it against measurement.", "With spin–orbit coupling a gap in r²SCAN is usually too narrow, so it needn't be nearer the real one than the gap without."], "caution": "Some of these results are doubtful; see the notes after them.", "values": {"refractive_index_at_long_wavelengths": 2.44, "electronic_permittivity": 5.95, "refractive_index_at_589_nm": 2.6, "refractive_index_at_589_nm_by_polarisation": {"at 5° from a": 2.54, "along b": 2.61, "nearly perpendicular to the ab plane": 2.64}, "birefringence_at_long_wavelengths": 0.075, "birefringence_at_589_nm": 0.102, "abbe_number": null, "onset_of_direct_absorption_at_1_per_μm_eV": 2.59, "onset_above_band_gap_eV": 0.49, "onset_of_direct_absorption_at_10_per_μm_eV": 3.58, "direct_absorption_at_589_nm_per_μm": 0.0094, "efficiency_of_an_ideal_solar_cell_0.5_μm_thick_by_direct_absorption_percent": 8.2}, "structure": {"cell": {"a": 6.759, "b": 11.579, "c": 6.356, "beta": 108.58}, "sites": [["Tl", "2a", 0, 0, 0], ["Tl", "4g", 0, 0.3398, 0], ["Tl", "4h", 0, 0.1667, 0.5], ["Np", "2d", 0, 0.5, 0.5], ["O", "4i", 0.3304, 0, 0.732], ["O", "8j", 0.1859, 0.3796, 0.6788]], "relaxed_in": "r²SCAN", "starting_structure": "a calculated one from the Alexandria database"}, "ground_state": {"method": "r²SCAN", "program": "dft", "energy_above_hull_meV_per_atom": 60, "magnetic_order": "none"}, "notes_on_the_results": {"notes": ["Every transition is moved up by 1.12 eV, which makes the least direct gap 2.10 eV, as in HSE06. That is also its band gap.", "The transition across r²SCAN's least direct gap, at Γ, is forbidden or nearly so: its Kane energy 2|p|²/m is under 0.01 eV. The first transition at that point whose mean Kane energy is 1 eV or more lies 1.72 eV higher.", "Direct absorption that is under 1 per μm, but can still matter in a thick piece, begins at the least direct gap of 2.10 eV.", "Some polarisation reaches 1 per μm at 2.53 eV, and at 3.14 eV all of them do, a spread of 0.61 eV. The first polarisation lies at 31° from c and the last at 49° from c, 18° apart. In between, the strongest absorption falls back to 0.83 per μm, at 2.94 eV.", "Up to 9 eV, the mean ε₂, smoothed by 0.1 eV, has peaks of 7.7 at 4.2 eV, 8.0 at 4.9 eV, 6.8 at 6.2 eV and 5.7 at 8.6 eV.", "Light of 589 nm lies above the direct gap, so the index there is the real part of a complex one, which we haven't tested and which can change fast with the wavelength. The mean index rises by 0.1546 from 656 to 486 nm, for an Abbe number of 10.3, which doesn't count, since the crystal absorbs at or near those wavelengths.", "Sunlight (AM1.5G) offers 12.4 mA/cm² above the band gap of 2.10 eV, of which a film 500 nm thick on a mirror, with no reflection at its front, absorbs 5.0. With only the radiative loss of a perfect absorber with that gap, a film's efficiency would be 8.2%. That is as uncertain as the absorption near the edge.", "The shift exceeds the gap that it corrects, so the strength of the absorption near the edge is uncertain. With an empty 5f shell, the real absorption can begin far under HSE06's gap. UO₃'s begins about 1 eV under it (Wei et al., Chem. Sci. 16, 6744, 2025), and uranyl salts absorb from 2.5 eV (Skrodzki et al., Sci. Rep. 8, 11629, 2018), though our HSE06 gives UO₂F₂ a gap of 5.0 eV. If p, d or f levels of Tl and Np form a band edge, spin–orbit coupling mixes them, which can brighten a weak or forbidden transition, though not one that parity forbids, and can shrink the spread between polarisations. r²SCAN misplaces the f levels of Np, so the transitions from or to them are unreliable.", "Spin–orbit coupling, which is left out, narrows the least direct gap by 0.18 eV, and may move the onsets by as much. The absorption at 589 nm could then be much stronger."]}, "run_times": {"this_property": ["HSE06 single point with band energies (12 atoms, 80 k-points, bands at 4 k-points): 76 s on 16 vCPUs (AMD EPYC).", "r²SCAN single point with independent-particle optics, 2 runs (12 atoms, 135 k-points): 48 s (1 k-point for the optics, 30 empty bands) and 14 min (58 empty bands, k·p interpolation between the k-points) on 4 vCPUs (Intel Xeon).", "Together these used 81 vCPU-minutes."]}}